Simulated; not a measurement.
{"formula": "Mn2Pt9Ga", "space_group": "P4/mmm", "property": "relaxed structure and formation energy", "method": {"name": "r²SCAN", "program": "our DFT code", "known_error": "On magnetic metals in our tests, it missed measured formation enthalpies by 0.08 eV per atom and volumes by 2% on average. Its competing phases and elements may have used any of our builds. Put on one zero, their energies agreed within 0.13 meV per atom in nine of ten, but about one magnetic run in fifty ended in another state."}, "notes": ["A learned potential took the relaxation's first steps, and DFT finished it. No distortion of lower symmetry was looked for, except any that an order of spins or orbitals brings, so the crystal may be unstable against one.", "The values with spin–orbit coupling rest on a further run, with no atom moved and the spins started along c. All the others leave it out. In our tests on six compounds, our DFT code and VASP differed by 0.01 eV per atom on average in the coupling's effect on the formation energy.", "The hull is built from a list of measured and predicted phases of these elements, in the same method. Most of those were relaxed by a learned potential and then loosely by DFT, which in a few left the potential's cell as it was.", "In our tests the cohesive energies of 22 transition metals missed by 0.4 eV per atom on average, and a compound carries its elements' errors in proportion.", "The states at the Fermi level are averaged over about 0.1 eV.", "A label such as Pt1 counts that element's sites, in the structure's order.", "The formation energy is relative to antiferromagnetic δ-Mn (lower in r²SCAN than its usual form), fcc Pt and α-Ga.", "Our list of phases has no other structure of this formula, so none was compared.", "r²SCAN can give a metal moments that are too large, or that the real one lacks, and can choose the wrong order."], "values": {"formation_energy_eV_per_atom": -0.492, "energy_above_hull_meV_per_atom": 11, "cohesive_energy_eV_per_atom": 5.53, "band_gap_eV": 0.0, "states_at_fermi_level_per_eV_per_atom": 0.75, "unenhanced_sommerfeld_coefficient_mJ_per_K2_per_mol_of_atoms": 1.76, "density_g_per_cm3": 17.92, "volume_Å3_per_atom": 14.94, "magnetic_order": "ferromagnetic", "kind_of_order_is_decided_in_this_method": true, "net_moment_μB_per_formula_unit": 9.18, "formation_energy_with_spin_orbit_eV_per_atom": -0.466, "band_gap_with_spin_orbit_eV": 0.0, "states_at_fermi_level_with_spin_orbit_per_eV_per_atom": 0.71, "dimensions_of_bonding": 3, "is_polar": false, "nearest_neighbours_Å": {"Pt–Ga": 2.76, "Pt–Pt": 2.76, "Mn–Pt": 2.77}, "neighbours": {"Mn": "12 Pt at 2.77 Å [cuboctahedron]", "Pt1": "8 Pt at 2.76 Å and 4 Ga at 2.77 Å [cuboctahedron]", "Pt2": "4 Mn at 2.77 Å and 8 Pt at 2.77 Å [cuboctahedron]", "Pt3": "8 Pt (4 at 2.76 and 4 at 2.77 Å) and 4 Mn at 2.77 Å [cuboctahedron]", "Pt4": "8 Pt (4 at 2.76 and 4 at 2.77 Å), 2 Ga at 2.76 Å and 2 Mn at 2.77 Å [cuboctahedron]", "Ga": "12 Pt (8 at 2.76 and 4 at 2.77 Å) [cuboctahedron]"}, "shortest_distances_of_other_pairs_Å": {"Mn–Ga": 3.9, "Mn–Mn": 3.91, "Ga–Ga": 3.91}, "lowest_mixture_of_other_formulas": [{"formula": "MnPt3", "space_group": "Pm-3m", "share_of_atoms": 0.667, "formation_energy_eV_per_atom": -0.515, "structure_is_from": "the Materials Project"}, {"formula": "Pt3Ga", "space_group": "P4/mbm", "share_of_atoms": 0.333, "formation_energy_eV_per_atom": -0.48, "structure_is_from": "the Materials Project"}], "energy_above_that_mixture_meV_per_atom": 11}, "structure": {"cell": {"a": 3.915, "c": 11.699}, "sites": [["Mn", "2g", 0, 0, 0.333], ["Pt", "1c", 0.5, 0.5, 0], ["Pt", "2e", 0, 0.5, 0.5], ["Pt", "2h", 0.5, 0.5, 0.3324], ["Pt", "4i", 0, 0.5, 0.166], ["Ga", "1a", 0, 0, 0]], "relaxed_in": "r²SCAN", "before_relaxation": {"source": "a calculated one from the Alexandria database", "space_group": "P4/mmm", "cell": {"a": 3.94, "c": 11.765}, "sites": [["Mn", "2g", 0, 0, 0.3337], ["Pt", "1c", 0.5, 0.5, 0], ["Pt", "2e", 0, 0.5, 0.5], ["Pt", "2h", 0.5, 0.5, 0.3333], ["Pt", "4i", 0, 0.5, 0.1679], ["Ga", "1a", 0, 0, 0]]}}, "notes_on_the_results": {"notes": ["The relaxed crystal is itself among the listed phases, one from Alexandria."]}, "run_times": {"relaxation_and_ground_state": ["The learned potential PET-OMat, first guess at the structure, which DFT may not use (12 atoms): 8 s on 4 vCPUs (AMD EPYC).", "Our DFT code, r²SCAN single point, 3 runs (12 atoms, spin-polarised): from 15 s (50 k-points) to 30 s (256 k-points, light settings) on 4 vCPUs (AMD EPYC), summing to 67 s.", "Our DFT code, r²SCAN single point, 14 runs (spin-polarised): from 13 s (12 atoms, 486 k-points) to 67 s (48 atoms, 64 k-points, light settings) on 16 vCPUs (AMD EPYC), summing to 5.4 min.", "Our DFT code, r²SCAN relaxation, 2 runs (12 atoms, spin-polarised): 16 s (196 k-points, 5 steps) and 22 s (486 k-points, 4 steps) on 16 vCPUs (AMD EPYC).", "Our DFT code, r²SCAN single point with band energies (12 atoms, 648 k-points, bands at 126 k-points, spin-polarised): 23 s on 16 vCPUs (AMD EPYC).", "Our DFT code, r²SCAN single point with density of states (12 atoms, 128 k-points, 1,024-point k-mesh for the density of states, spin-polarised): 15 s on 16 vCPUs (AMD EPYC).", "Our DFT code, r²SCAN+SOC single point with density of states (12 atoms, 128 k-points, 1,024-point k-mesh for the density of states): 50 s on 16 vCPUs (AMD EPYC).", "Together these used 2.1 vCPU-hours."]}}